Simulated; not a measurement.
{"formula": "Ag2PbPdBr8", "space_group": "P2/m", "property": "optical response and colour of a metal", "method": {"name": "r²SCAN+rVV10", "program": "dft", "known_error": "In our tests on 21 metals, its reflectance near 633 nm missed the measured one by 4 percentage points in the median, but by 19 to 28 in copper, TiN and AuAl₂, and in an earlier test by 38 in VN."}, "notes": ["The spectrum is that of independent particles, without local fields or spin–orbit coupling. The free electrons' damping isn't calculated, but taken as 0.1 eV. The transitions between bands are smeared by 0.1 eV, and their lifetimes, which would smooth peaks and dips, are left out.", "A reflectance is a flat surface's at normal incidence, and the colour is that of its mirror reflection in daylight. They and ε are means over polarisations. The film is free-standing and has that mean ε, and the sunlight is AM1.5G. The sphere is far smaller than the wavelength, and a value for a range is a mean over photon energy.", "The lowest plasmon is taken as the first energy at which ε₁ rises through zero with an ε₂ under 2, or under 5 if that zero is sharp. The strongest peak of energy loss can lie far higher."], "caution": "The crystal's structure or ground state is in some doubt; see the notes after the results.", "values": {"unscreened_plasma_energy_of_free_electrons_eV": 1.15, "least_unscreened_plasma_energy_over_polarisations_eV": 0.51, "polarisation_of_plasmon_and_onset": "in the direction in which the crystal conducts best", "lowest_plasmon_eV": 2.2, "interband_onset_eV": null, "width_of_clear_window_above_plasmon_eV": 0.0, "reflectance_percent": {"450 nm": 12, "550 nm": 24, "633 nm": 32, "650 nm": 33}, "permittivity_at_633_nm": {"ε1": 0.55, "ε2": 5.3}, "interband_ε2": {"0.5 eV": 15, "0.75 eV": 13, "1 eV": 7.8, "1.25 eV": 13, "1.5 eV": 9.6, "2 eV": 5.0, "3 eV": 2.0, "5 eV": 3.8}, "colour_CIELAB": {"L*": 56, "a*": 7, "b*": 24, "C*": 25}, "sunlight_absorbed_by_an_opaque_piece_percent": 68, "daylight_through_a_10_nm_film_percent": 70, "width_of_hyperbolic_range_eV": 0.0, "absorption_of_a_small_sphere_in_water_um2_per_um3": {"400 to 700 nm": 22, "700 to 1350 nm": 11}, "mean_interband_ε2_from_800_to_2500_nm": 11}, "structure": {"cell": {"a": 6.287, "b": 8.247, "c": 6.582, "beta": 90.31}, "sites": [["Ag", "2i", 0, 0.2661, 0], ["Pb", "1g", 0.5, 0, 0.5], ["Pd", "1h", 0.5, 0.5, 0.5], ["Br", "2m", 0.2253, 0, 0.1415], ["Br", "2n", 0.2546, 0.5, 0.1827], ["Br", "4o", 0.2649, 0.2903, 0.6617]], "relaxed_in": "r²SCAN+rVV10", "starting_structure": "a calculated one from the Alexandria database"}, "ground_state": {"method": "r²SCAN+rVV10", "program": "dft", "energy_above_hull_meV_per_atom": 55, "magnetic_order": "none"}, "notes_on_the_results": {"notes": ["The free electrons' plasma energy is 1.15 eV (1.8 at 44° from a, 0.6 at 43° from c and 0.5 along b). The plasmon is given for light polarised in the direction in which the crystal conducts best. That polarisation's ε₁ first rises through zero at 0.30 eV, but with an ε₂ of 22 that is too damped to count as a plasmon. The lowest zero that is sharp, or has little loss, is the plasmon at 2.20 eV.", "Up to 8 eV, the mean ε₂ of the transitions between bands has local peaks of 16 at 0.6 eV, 13 at 1.2 eV and 4.2 at 5.2 eV. For light polarised in the direction in which the crystal conducts best, the ε₂ of the transitions between bands is already over 1 at 0.3 eV, the lowest energy that is looked at, so no onset is given. It is over 1 at the plasmon, so no clear window, in which it would stay under 1, opens there.", "At 633 nm, by axis, ε is −1.3 + 4.3i nearly perpendicular to the ab plane, −0.17 + 6.5i at 7° from a and 3.2 + 5.2i along b. Depending on the polarisation, the reflectance runs from 25 to 38%, a contrast of 13 points.", "Between 0.5 and 5 eV, a small sphere of it in water absorbs with its most prominent peak at 2.16 eV, where its cross-section for each volume is 28 μm² per μm³ and ε is −1.7 + 5.3i for the polarisation that absorbs most. The sphere's plasmon needs ε₁ near −3.5 and a small ε₂.", "From 1.18 eV to 2.56 eV, ε₁ is negative for one polarisation and positive for another, and that is the widest of several such stretches. But to count as hyperbolic it has to be larger in size than ε₂ in both, and no such range is 0.05 eV wide. Within that stretch it comes nearest at 1.52 eV, where ε is −3.8 + 8.4i at 22° from c and 5.7 + 6.9i along b.", "The remaining notes are on the crystal's structure and ground state.", "The crystal's strongest bonds, judged by their lengths, formed layers before its relaxation, and now form a three-dimensional network.", "In our runs, under 1% of the halogen-rich crystals that began from a measured structure were metals without moments. So the real crystal may distort, split its valences or take moments, and have a gap, though HSE06 seldom opened one in such a metal's own structure."]}, "run_times": {"this_property": ["r²SCAN+rVV10 single point with independent-particle optics (12 atoms, 200 k-points, 100-point k-mesh for the optics, 162 bands, k·p interpolation between the k-points): 56 s on 16 vCPUs (Intel Xeon)."]}}